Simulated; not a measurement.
{"formula": "Li2SrSiO4", "space_group": "P3_121", "property": "quasiparticle band gap", "method": {"name": "G₀W₀ from r²SCAN, without phonons or spin–orbit coupling, but for the values that name the coupling", "program": "dft", "known_error": "In our tests on 11 crystals to which it gave over 7 eV, G₀W₀ from r²SCAN missed the measured band gap by 0.45 eV on average and by up to 0.9, and was too wide in all five oxides and too narrow in three of four fluorides."}, "notes": ["For the gap with spin–orbit coupling, each band edge is moved as the coupling moves it in r²SCAN.", "Excitons absorb light below this gap: by some tens of meV in a covalent semiconductor, by up to several tenths of an eV in an oxide, and by 1 to 4 eV where molecular ions or separate groups, such as NO₂⁻ or VO₄³⁻, hold them.", "The DFT code gives the quasiparticle levels, and our own scripts extrapolate them in plane waves and k-points and interpolate them onto a denser mesh of k-points.", "Coordinates of k are in the reciprocal axes of the conventional cell."], "caution": "Some of these results are doubtful; see the notes after them.", "structure": {"cell": {"a": 5.014, "c": 12.435}, "sites": [["Li", "6c", 0.0724, 0.4093, 0.4208], ["Sr", "3a", 0.4178, 0, "1/3"], ["Si", "3b", 0.2778, 0, "5/6"], ["O", "6c", 0.0352, 0.4856, 0.0602], ["O", "6c", 0.0679, 0.7612, 0.4963]], "relaxed_in": "r²SCAN", "starting_structure": "a calculated one from the Materials Project"}, "values": {"band_gap_eV": 7.83, "gap_type": "indirect", "valence_top_at": "M", "conduction_bottom_at": "Γ", "least_direct_gap_eV": 8.05, "least_direct_gap_at": "near k = (0, 0, 0.11)", "numerical_error_eV": 0.1, "quasiparticle_weight_at_valence_top": 0.8, "quasiparticle_weight_at_conduction_bottom": 0.87, "gap_between_the_same_states_in_r²SCAN_eV": 5.38, "gap_between_the_same_states_with_bare_exchange_eV": 14.7, "band_gap_with_spin_orbit_eV": 7.83, "least_direct_gap_with_spin_orbit_eV": 8.05}, "ground_state": {"method": "r²SCAN", "program": "dft", "energy_above_hull_meV_per_atom": 0, "band_gap_eV": 5.38, "magnetic_order": "none"}, "notes_on_the_results": {"notes": ["Those differ slightly, which adds to the error of any difference between the runs, and can by itself fail a check.", "On 32 k-points, with the screening and the empty bands cut off at 100 eV, G₀W₀'s gap is an unconverged 7.18 eV. Extrapolating the mesh, from 9 and 32 points, changes that by −0.01 eV. Extrapolating the basis, by runs with harder PAW files and cutoffs of up to 260 eV on a coarser mesh, and by a remainder that is fitted to higher cutoffs in small cells, changes it by +0.65 eV. The numerical error is about ±0.10 eV, mostly from the basis.", "Leaving out phonons usually makes so wide a gap wider than the real one, but G₀W₀ itself can fall short here, and the two errors then partly cancel: against measured gaps with the phonons' narrowing removed, G₀W₀ from r²SCAN was 0.3 eV too narrow in MgO and 0.9 in LiF.", "Spin–orbit coupling changes r²SCAN's gap by under 0.02 eV."]}, "run_times": {"this_property": ["G₀W₀@r²SCAN quasiparticle energies with their ground state, 2 runs (24 atoms, 681 bands, 100 eV screening cutoff): 12 s (4 k-points) and 30 s (9 k-points) on 4 vCPUs (Intel Xeon).", "G₀W₀@r²SCAN quasiparticle energies with their ground state (24 atoms, 32 k-points, 681 bands, 100 eV screening cutoff): 55 s on 16 vCPUs (Intel Xeon).", "G₀W₀@r²SCAN quasiparticle energies with their ground state, 2 runs (24 atoms, 4 k-points): 2.3 min (728 bands, 105 eV screening cutoff) and 12 min (1,369 bands, 165 eV screening cutoff) on 4 vCPUs (Intel Xeon).", "G₀W₀@r²SCAN quasiparticle energies with their ground state (24 atoms, 4 k-points, 2,644 bands, 260 eV screening cutoff): 11 min on 16 vCPUs (Intel Xeon).", "r²SCAN single point with band energies, 2 runs (24 atoms, 50 k-points): 14 s (bands at 1 k-point) and 15 s (bands at 6 k-points) on 4 vCPUs (Intel Xeon).", "r²SCAN+SOC single point with band energies (24 atoms, 50 k-points, with a search for the band edges over many further k-points): 19 s on 16 vCPUs (Intel Xeon).", "Together these used 4.2 vCPU-hours."]}}